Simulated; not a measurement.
{"series": "on α-cristobalite SiO₂(101) with 4.9 single silanols per nm²: first BCl₃ binds at O–H and loses Cl as HCl; then H₂O replaces the grafted group's Cl with OH, releasing HCl (twice); and in this step ZrL₄ binds at the grafted group's O–H and loses L as HL", "what_changes": "the ligand L", "about": "These values are gathered from the members' own records, and the series may have further members that aren't given here. A pair of members is compared in the methods that have both. The methods disagree on it if two put it in opposite orders, each by more than any stated margin, and it's otherwise too close to tell if one is within that margin. Signs are counted likewise. A percentage is null where the mean size is within the margin. Agreement between methods doesn't show that they're right.", "quantities": [{"quantity": "the barrier from the lowest earlier minimum on the surface to the saddle, in eV", "methods_and_checks": [{"for": ["Cl"], "about": "Plane-wave PAW DFT on slabs in VASP 6.6.1, with no zero-point terms. A learned potential proposed the structures, r²SCAN+rVV10 converged them, and any other method is a single point on those. This sort of step missed our check against measurements. Against 4 measured apparent activation energies, of silanes with silica's OH and of water with Al–CH₃, with zero-point terms added, r²SCAN+rVV10 was off by 0.27 eV on average (31% of their mean size), and too low in 2. On the same structures the error was 0.26 eV (30%) in HSE06-D3(BJ), 0.28 eV (33%) in rev-vdW-DF2, 0.48 eV (56%) in RPBE. Of 5 differences over 0.3 eV between those cases, r²SCAN+rVV10 had the right sign in 3, and was off by 0.45 eV (55%) on average. One reference was measured in supercritical CO₂, and one is our slope through two measured rates. No barrier of a metal precursor, or on a nitride, was checked. As a rough test of energies, one molecule's ligand exchanges in r²SCAN+rVV10 released this share of a whole cycle's measured heat, which includes the film's condensation: 72% for Al₂O₃. These checks, and any counts of repeated searches, are from calculations in our DFT code, another code. On our DFT code's structures for 81 cases, VASP's barriers and energies differed from that code's by a mean 0.016 eV in r²SCAN+rVV10 (1.4% of their mean size), by 0.009 eV or less in HSE06-D3(BJ) and RPBE (under 1%), and by 0.031 eV in rev-vdW-DF2 (3%). In the 38 quickest of 64 cases that were repeated whole, r²SCAN+rVV10's values differed by a median 0.013 eV (1%). But three of those searches ended with another path or site, and had values up to fourfold, or 1.5 eV, apart. RPBE has no dispersion term, so can put a state that dispersion binds, as it does a large adsorbed molecule, far too high. The methods' agreement is therefore also counted without it."}, {"for": ["NMe₂"], "about": "Plane-wave PAW DFT on slabs in VASP 6.6.1, with no zero-point terms. A learned potential proposed the structures, r²SCAN+rVV10 converged them, and any other method is a single point on those. This sort of step missed our check against measurements. Against 4 measured apparent activation energies, of silanes with silica's OH and of water with Al–CH₃, with zero-point terms added, r²SCAN+rVV10 was off by 0.27 eV on average (31% of their mean size), and too low in 2. On the same structures the error was 0.26 eV (30%) in HSE06-D3(BJ), 0.28 eV (33%) in rev-vdW-DF2, 0.48 eV (56%) in RPBE. Of 5 differences over 0.3 eV between those cases, r²SCAN+rVV10 had the right sign in 3, and was off by 0.45 eV (55%) on average. One reference was measured in supercritical CO₂, and one is our slope through two measured rates. No barrier of a metal precursor, or on a nitride, was checked. As a rough test of energies, one molecule's ligand exchanges in r²SCAN+rVV10 released this share of a whole cycle's measured heat, which includes the film's condensation: 72% for Al₂O₃. These checks, and any counts of repeated searches, are from calculations in our DFT code, another code. On our DFT code's structures for 81 cases, VASP's barriers and energies differed from that code's by a mean 0.016 eV in r²SCAN+rVV10 (1.4% of their mean size), by 0.009 eV or less in HSE06-D3(BJ) and RPBE (under 1%), and by 0.031 eV in rev-vdW-DF2 (3%). In the 38 quickest of 64 cases that were repeated whole, r²SCAN+rVV10's values differed by a median 0.013 eV (1%). But three of those searches ended with another path or site, and had values up to fourfold, or 1.5 eV, apart. RPBE has no dispersion term, so can put a state that dispersion binds, as it does a large adsorbed molecule, far too high. The methods' agreement is therefore also counted without it. A value “on a cluster” is a hybrid's on the slab, corrected to the named method on a cluster that is cut from it, and so isn't independent of that hybrid's."}], "members": [{"member": "Cl", "r²SCAN+rVV10": 0.9, "HSE06-D3(BJ)": 0.93, "rev-vdW-DF2": 0.78, "RPBE": 0.8}, {"member": "NMe₂", "note": "Its own record lists a doubt.", "r²SCAN+rVV10": 0.49, "HSE06-D3(BJ)": 0.54, "rev-vdW-DF2": 0.47, "RPBE": 0.61, "ωB97M-V on a cluster": 0.63}], "agreement": {"margin": 0.03, "all methods but RPBE and ωB97M-V on a cluster": {"on_each_member's_sign": {"agree": 2, "disagree": 0}, "on_each_pair's_order": {"agree": 1, "disagree": 0}}, "all methods": {"on_each_member's_sign": {"agree": 2, "disagree": 0}, "on_each_pair's_order": {"agree": 1, "disagree": 0}}, "HSE06-D3(BJ) against r²SCAN+rVV10": {"on_each_member's_sign": {"agree": 2, "disagree": 0}, "on_each_pair's_order": {"agree": 1, "disagree": 0}, "mean_difference": 0.04, "mean_absolute_difference_as_percent_of_the_mean_size": 5.8, "mean_absolute_difference_in_changes_between_members_as_percent_of_their_mean_size": 4.9}, "rev-vdW-DF2 against r²SCAN+rVV10": {"on_each_member's_sign": {"agree": 2, "disagree": 0}, "on_each_pair's_order": {"agree": 1, "disagree": 0}, "mean_difference": -0.07, "mean_absolute_difference_as_percent_of_the_mean_size": 10.1, "mean_absolute_difference_in_changes_between_members_as_percent_of_their_mean_size": 24.4}, "RPBE against r²SCAN+rVV10": {"on_each_member's_sign": {"agree": 2, "disagree": 0}, "on_each_pair's_order": {"agree": 1, "disagree": 0}, "mean_difference": 0.01, "mean_absolute_difference_as_percent_of_the_mean_size": 15.8, "mean_absolute_difference_in_changes_between_members_as_percent_of_their_mean_size": 53.7}}}, {"quantity": "the largest rise on the whole way from the reactants to the products, any desorption included, in eV", "methods_and_checks": [{"for": ["Cl"], "about": "Plane-wave PAW DFT on slabs in VASP 6.6.1, with no zero-point terms. A learned potential proposed the structures, r²SCAN+rVV10 converged them, and any other method is a single point on those. This sort of step missed our check against measurements. Against 4 measured apparent activation energies, of silanes with silica's OH and of water with Al–CH₃, with zero-point terms added, r²SCAN+rVV10 was off by 0.27 eV on average (31% of their mean size), and too low in 2. On the same structures the error was 0.26 eV (30%) in HSE06-D3(BJ), 0.28 eV (33%) in rev-vdW-DF2, 0.48 eV (56%) in RPBE. Of 5 differences over 0.3 eV between those cases, r²SCAN+rVV10 had the right sign in 3, and was off by 0.45 eV (55%) on average. One reference was measured in supercritical CO₂, and one is our slope through two measured rates. No barrier of a metal precursor, or on a nitride, was checked. As a rough test of energies, one molecule's ligand exchanges in r²SCAN+rVV10 released this share of a whole cycle's measured heat, which includes the film's condensation: 72% for Al₂O₃. These checks, and any counts of repeated searches, are from calculations in our DFT code, another code. On our DFT code's structures for 81 cases, VASP's barriers and energies differed from that code's by a mean 0.016 eV in r²SCAN+rVV10 (1.4% of their mean size), by 0.009 eV or less in HSE06-D3(BJ) and RPBE (under 1%), and by 0.031 eV in rev-vdW-DF2 (3%). In the 38 quickest of 64 cases that were repeated whole, r²SCAN+rVV10's values differed by a median 0.013 eV (1%). But three of those searches ended with another path or site, and had values up to fourfold, or 1.5 eV, apart. RPBE has no dispersion term, so can put a state that dispersion binds, as it does a large adsorbed molecule, far too high. The methods' agreement is therefore also counted without it."}, {"for": ["NMe₂"], "about": "Plane-wave PAW DFT on slabs in VASP 6.6.1, with no zero-point terms. A learned potential proposed the structures, r²SCAN+rVV10 converged them, and any other method is a single point on those. This sort of step missed our check against measurements. Against 4 measured apparent activation energies, of silanes with silica's OH and of water with Al–CH₃, with zero-point terms added, r²SCAN+rVV10 was off by 0.27 eV on average (31% of their mean size), and too low in 2. On the same structures the error was 0.26 eV (30%) in HSE06-D3(BJ), 0.28 eV (33%) in rev-vdW-DF2, 0.48 eV (56%) in RPBE. Of 5 differences over 0.3 eV between those cases, r²SCAN+rVV10 had the right sign in 3, and was off by 0.45 eV (55%) on average. One reference was measured in supercritical CO₂, and one is our slope through two measured rates. No barrier of a metal precursor, or on a nitride, was checked. As a rough test of energies, one molecule's ligand exchanges in r²SCAN+rVV10 released this share of a whole cycle's measured heat, which includes the film's condensation: 72% for Al₂O₃. These checks, and any counts of repeated searches, are from calculations in our DFT code, another code. On our DFT code's structures for 81 cases, VASP's barriers and energies differed from that code's by a mean 0.016 eV in r²SCAN+rVV10 (1.4% of their mean size), by 0.009 eV or less in HSE06-D3(BJ) and RPBE (under 1%), and by 0.031 eV in rev-vdW-DF2 (3%). In the 38 quickest of 64 cases that were repeated whole, r²SCAN+rVV10's values differed by a median 0.013 eV (1%). But three of those searches ended with another path or site, and had values up to fourfold, or 1.5 eV, apart. RPBE has no dispersion term, so can put a state that dispersion binds, as it does a large adsorbed molecule, far too high. The methods' agreement is therefore also counted without it. A value “on a cluster” is a hybrid's on the slab, corrected to the named method on a cluster that is cut from it, and so isn't independent of that hybrid's."}], "members": [{"member": "Cl", "r²SCAN+rVV10": 1.24, "HSE06-D3(BJ)": 1.15, "rev-vdW-DF2": 1.06, "RPBE": 0.82}, {"member": "NMe₂", "note": "Its own record lists a doubt.", "r²SCAN+rVV10": 1.78, "HSE06-D3(BJ)": 1.7, "rev-vdW-DF2": 1.69, "RPBE": 0.78, "ωB97M-V on a cluster": 1.8}], "agreement": {"margin": 0.03, "all methods but RPBE and ωB97M-V on a cluster": {"on_each_member's_sign": {"agree": 2, "disagree": 0}, "on_each_pair's_order": {"agree": 1, "disagree": 0}}, "all methods": {"on_each_member's_sign": {"agree": 2, "disagree": 0}, "on_each_pair's_order": {"agree": 0, "disagree": 1}}, "HSE06-D3(BJ) against r²SCAN+rVV10": {"on_each_member's_sign": {"agree": 2, "disagree": 0}, "on_each_pair's_order": {"agree": 1, "disagree": 0}, "mean_difference": -0.085, "mean_absolute_difference_as_percent_of_the_mean_size": 5.6, "mean_absolute_difference_in_changes_between_members_as_percent_of_their_mean_size": 1.9}, "rev-vdW-DF2 against r²SCAN+rVV10": {"on_each_member's_sign": {"agree": 2, "disagree": 0}, "on_each_pair's_order": {"agree": 1, "disagree": 0}, "mean_difference": -0.135, "mean_absolute_difference_as_percent_of_the_mean_size": 8.9, "mean_absolute_difference_in_changes_between_members_as_percent_of_their_mean_size": 16.7}, "RPBE against r²SCAN+rVV10": {"on_each_member's_sign": {"agree": 2, "disagree": 0}, "on_each_pair's_order": {"agree": 0, "disagree": 1}, "mean_difference": -0.71, "mean_absolute_difference_as_percent_of_the_mean_size": 47.0, "mean_absolute_difference_in_changes_between_members_as_percent_of_their_mean_size": 107.4}}}, {"quantity": "the saddle's energy from the gas, in eV", "methods_and_checks": [{"for": ["Cl"], "about": "Plane-wave PAW DFT on slabs in VASP 6.6.1, with no zero-point terms. A learned potential proposed the structures, r²SCAN+rVV10 converged them, and any other method is a single point on those. This sort of step missed our check against measurements. Against 4 measured apparent activation energies, of silanes with silica's OH and of water with Al–CH₃, with zero-point terms added, r²SCAN+rVV10 was off by 0.27 eV on average (31% of their mean size), and too low in 2. On the same structures the error was 0.26 eV (30%) in HSE06-D3(BJ), 0.28 eV (33%) in rev-vdW-DF2, 0.48 eV (56%) in RPBE. Of 5 differences over 0.3 eV between those cases, r²SCAN+rVV10 had the right sign in 3, and was off by 0.45 eV (55%) on average. One reference was measured in supercritical CO₂, and one is our slope through two measured rates. No barrier of a metal precursor, or on a nitride, was checked. As a rough test of energies, one molecule's ligand exchanges in r²SCAN+rVV10 released this share of a whole cycle's measured heat, which includes the film's condensation: 72% for Al₂O₃. These checks, and any counts of repeated searches, are from calculations in our DFT code, another code. On our DFT code's structures for 81 cases, VASP's barriers and energies differed from that code's by a mean 0.016 eV in r²SCAN+rVV10 (1.4% of their mean size), by 0.009 eV or less in HSE06-D3(BJ) and RPBE (under 1%), and by 0.031 eV in rev-vdW-DF2 (3%). In the 38 quickest of 64 cases that were repeated whole, r²SCAN+rVV10's values differed by a median 0.013 eV (1%). But three of those searches ended with another path or site, and had values up to fourfold, or 1.5 eV, apart. RPBE has no dispersion term, so can put a state that dispersion binds, as it does a large adsorbed molecule, far too high. The methods' agreement is therefore also counted without it."}, {"for": ["NMe₂"], "about": "Plane-wave PAW DFT on slabs in VASP 6.6.1, with no zero-point terms. A learned potential proposed the structures, r²SCAN+rVV10 converged them, and any other method is a single point on those. This sort of step missed our check against measurements. Against 4 measured apparent activation energies, of silanes with silica's OH and of water with Al–CH₃, with zero-point terms added, r²SCAN+rVV10 was off by 0.27 eV on average (31% of their mean size), and too low in 2. On the same structures the error was 0.26 eV (30%) in HSE06-D3(BJ), 0.28 eV (33%) in rev-vdW-DF2, 0.48 eV (56%) in RPBE. Of 5 differences over 0.3 eV between those cases, r²SCAN+rVV10 had the right sign in 3, and was off by 0.45 eV (55%) on average. One reference was measured in supercritical CO₂, and one is our slope through two measured rates. No barrier of a metal precursor, or on a nitride, was checked. As a rough test of energies, one molecule's ligand exchanges in r²SCAN+rVV10 released this share of a whole cycle's measured heat, which includes the film's condensation: 72% for Al₂O₃. These checks, and any counts of repeated searches, are from calculations in our DFT code, another code. On our DFT code's structures for 81 cases, VASP's barriers and energies differed from that code's by a mean 0.016 eV in r²SCAN+rVV10 (1.4% of their mean size), by 0.009 eV or less in HSE06-D3(BJ) and RPBE (under 1%), and by 0.031 eV in rev-vdW-DF2 (3%). In the 38 quickest of 64 cases that were repeated whole, r²SCAN+rVV10's values differed by a median 0.013 eV (1%). But three of those searches ended with another path or site, and had values up to fourfold, or 1.5 eV, apart. RPBE has no dispersion term, so can put a state that dispersion binds, as it does a large adsorbed molecule, far too high. The methods' agreement is therefore also counted without it. A value “on a cluster” is a hybrid's on the slab, corrected to the named method on a cluster that is cut from it, and so isn't independent of that hybrid's."}], "members": [{"member": "Cl", "r²SCAN+rVV10": -0.39, "HSE06-D3(BJ)": -0.36, "rev-vdW-DF2": -0.29, "RPBE": 0.82}, {"member": "NMe₂", "note": "Its own record lists a doubt.", "r²SCAN+rVV10": -1.52, "HSE06-D3(BJ)": -1.39, "rev-vdW-DF2": -1.37, "RPBE": 0.32, "ωB97M-V on a cluster": -1.56}], "agreement": {"margin": 0.03, "all methods but RPBE and ωB97M-V on a cluster": {"on_each_member's_sign": {"agree": 2, "disagree": 0}, "on_each_pair's_order": {"agree": 1, "disagree": 0}}, "all methods": {"on_each_member's_sign": {"agree": 0, "disagree": 2}, "on_each_pair's_order": {"agree": 1, "disagree": 0}}, "HSE06-D3(BJ) against r²SCAN+rVV10": {"on_each_member's_sign": {"agree": 2, "disagree": 0}, "on_each_pair's_order": {"agree": 1, "disagree": 0}, "mean_difference": 0.08, "mean_absolute_difference_as_percent_of_the_mean_size": 8.4, "mean_absolute_difference_in_changes_between_members_as_percent_of_their_mean_size": 8.8}, "rev-vdW-DF2 against r²SCAN+rVV10": {"on_each_member's_sign": {"agree": 2, "disagree": 0}, "on_each_pair's_order": {"agree": 1, "disagree": 0}, "mean_difference": 0.125, "mean_absolute_difference_as_percent_of_the_mean_size": 13.1, "mean_absolute_difference_in_changes_between_members_as_percent_of_their_mean_size": 4.4}, "RPBE against r²SCAN+rVV10": {"on_each_member's_sign": {"agree": 0, "disagree": 2}, "on_each_pair's_order": {"agree": 1, "disagree": 0}, "mean_difference": 1.52, "mean_absolute_difference_as_percent_of_the_mean_size": 159.7, "mean_absolute_difference_in_changes_between_members_as_percent_of_their_mean_size": 55.8}}}, {"quantity": "the adsorption energy, in eV", "methods_and_checks": [{"for": ["Cl"], "about": "Plane-wave PAW DFT on slabs in VASP 6.6.1, with no zero-point terms. A learned potential proposed the structures, r²SCAN+rVV10 converged them, and any other method is a single point on those. This sort of step missed our check against measurements. Against 4 measured apparent activation energies, of silanes with silica's OH and of water with Al–CH₃, with zero-point terms added, r²SCAN+rVV10 was off by 0.27 eV on average (31% of their mean size), and too low in 2. On the same structures the error was 0.26 eV (30%) in HSE06-D3(BJ), 0.28 eV (33%) in rev-vdW-DF2, 0.48 eV (56%) in RPBE. Of 5 differences over 0.3 eV between those cases, r²SCAN+rVV10 had the right sign in 3, and was off by 0.45 eV (55%) on average. One reference was measured in supercritical CO₂, and one is our slope through two measured rates. No barrier of a metal precursor, or on a nitride, was checked. As a rough test of energies, one molecule's ligand exchanges in r²SCAN+rVV10 released this share of a whole cycle's measured heat, which includes the film's condensation: 72% for Al₂O₃. These checks, and any counts of repeated searches, are from calculations in our DFT code, another code. On our DFT code's structures for 81 cases, VASP's barriers and energies differed from that code's by a mean 0.016 eV in r²SCAN+rVV10 (1.4% of their mean size), by 0.009 eV or less in HSE06-D3(BJ) and RPBE (under 1%), and by 0.031 eV in rev-vdW-DF2 (3%). In the 38 quickest of 64 cases that were repeated whole, r²SCAN+rVV10's values differed by a median 0.013 eV (1%). But three of those searches ended with another path or site, and had values up to fourfold, or 1.5 eV, apart. RPBE has no dispersion term, so can put a state that dispersion binds, as it does a large adsorbed molecule, far too high. The methods' agreement is therefore also counted without it."}, {"for": ["NMe₂"], "about": "Plane-wave PAW DFT on slabs in VASP 6.6.1, with no zero-point terms. A learned potential proposed the structures, r²SCAN+rVV10 converged them, and any other method is a single point on those. This sort of step missed our check against measurements. Against 4 measured apparent activation energies, of silanes with silica's OH and of water with Al–CH₃, with zero-point terms added, r²SCAN+rVV10 was off by 0.27 eV on average (31% of their mean size), and too low in 2. On the same structures the error was 0.26 eV (30%) in HSE06-D3(BJ), 0.28 eV (33%) in rev-vdW-DF2, 0.48 eV (56%) in RPBE. Of 5 differences over 0.3 eV between those cases, r²SCAN+rVV10 had the right sign in 3, and was off by 0.45 eV (55%) on average. One reference was measured in supercritical CO₂, and one is our slope through two measured rates. No barrier of a metal precursor, or on a nitride, was checked. As a rough test of energies, one molecule's ligand exchanges in r²SCAN+rVV10 released this share of a whole cycle's measured heat, which includes the film's condensation: 72% for Al₂O₃. These checks, and any counts of repeated searches, are from calculations in our DFT code, another code. On our DFT code's structures for 81 cases, VASP's barriers and energies differed from that code's by a mean 0.016 eV in r²SCAN+rVV10 (1.4% of their mean size), by 0.009 eV or less in HSE06-D3(BJ) and RPBE (under 1%), and by 0.031 eV in rev-vdW-DF2 (3%). In the 38 quickest of 64 cases that were repeated whole, r²SCAN+rVV10's values differed by a median 0.013 eV (1%). But three of those searches ended with another path or site, and had values up to fourfold, or 1.5 eV, apart. RPBE has no dispersion term, so can put a state that dispersion binds, as it does a large adsorbed molecule, far too high. The methods' agreement is therefore also counted without it. A value “on a cluster” is a hybrid's on the slab, corrected to the named method on a cluster that is cut from it, and so isn't independent of that hybrid's."}], "members": [{"member": "Cl", "r²SCAN+rVV10": -1.29, "HSE06-D3(BJ)": -1.29, "rev-vdW-DF2": -1.07, "RPBE": 0.02}, {"member": "NMe₂", "note": "Its own record lists a doubt.", "r²SCAN+rVV10": -2.0, "HSE06-D3(BJ)": -1.93, "rev-vdW-DF2": -1.84, "RPBE": -0.29, "ωB97M-V on a cluster": -2.18}], "agreement": {"margin": 0.03, "all methods but RPBE and ωB97M-V on a cluster": {"on_each_member's_sign": {"agree": 2, "disagree": 0}, "on_each_pair's_order": {"agree": 1, "disagree": 0}}, "all methods": {"on_each_member's_sign": {"agree": 1, "disagree": 0, "too_close_to_tell": 1}, "on_each_pair's_order": {"agree": 1, "disagree": 0}}, "HSE06-D3(BJ) against r²SCAN+rVV10": {"on_each_member's_sign": {"agree": 2, "disagree": 0}, "on_each_pair's_order": {"agree": 1, "disagree": 0}, "mean_difference": 0.035, "mean_absolute_difference_as_percent_of_the_mean_size": 2.1, "mean_absolute_difference_in_changes_between_members_as_percent_of_their_mean_size": 9.9}, "rev-vdW-DF2 against r²SCAN+rVV10": {"on_each_member's_sign": {"agree": 2, "disagree": 0}, "on_each_pair's_order": {"agree": 1, "disagree": 0}, "mean_difference": 0.19, "mean_absolute_difference_as_percent_of_the_mean_size": 11.6, "mean_absolute_difference_in_changes_between_members_as_percent_of_their_mean_size": 8.5}, "RPBE against r²SCAN+rVV10": {"on_each_member's_sign": {"agree": 1, "disagree": 0, "too_close_to_tell": 1}, "on_each_pair's_order": {"agree": 1, "disagree": 0}, "mean_difference": 1.51, "mean_absolute_difference_as_percent_of_the_mean_size": 91.8, "mean_absolute_difference_in_changes_between_members_as_percent_of_their_mean_size": 56.3}}}, {"quantity": "the reaction energy, in eV", "methods_and_checks": [{"for": ["Cl"], "about": "Plane-wave PAW DFT on slabs in VASP 6.6.1, with no zero-point terms. A learned potential proposed the structures, r²SCAN+rVV10 converged them, and any other method is a single point on those. This sort of step missed our check against measurements. Against 4 measured apparent activation energies, of silanes with silica's OH and of water with Al–CH₃, with zero-point terms added, r²SCAN+rVV10 was off by 0.27 eV on average (31% of their mean size), and too low in 2. On the same structures the error was 0.26 eV (30%) in HSE06-D3(BJ), 0.28 eV (33%) in rev-vdW-DF2, 0.48 eV (56%) in RPBE. Of 5 differences over 0.3 eV between those cases, r²SCAN+rVV10 had the right sign in 3, and was off by 0.45 eV (55%) on average. One reference was measured in supercritical CO₂, and one is our slope through two measured rates. No barrier of a metal precursor, or on a nitride, was checked. As a rough test of energies, one molecule's ligand exchanges in r²SCAN+rVV10 released this share of a whole cycle's measured heat, which includes the film's condensation: 72% for Al₂O₃. These checks, and any counts of repeated searches, are from calculations in our DFT code, another code. On our DFT code's structures for 81 cases, VASP's barriers and energies differed from that code's by a mean 0.016 eV in r²SCAN+rVV10 (1.4% of their mean size), by 0.009 eV or less in HSE06-D3(BJ) and RPBE (under 1%), and by 0.031 eV in rev-vdW-DF2 (3%). In the 38 quickest of 64 cases that were repeated whole, r²SCAN+rVV10's values differed by a median 0.013 eV (1%). But three of those searches ended with another path or site, and had values up to fourfold, or 1.5 eV, apart. RPBE has no dispersion term, so can put a state that dispersion binds, as it does a large adsorbed molecule, far too high. The methods' agreement is therefore also counted without it."}, {"for": ["NMe₂"], "about": "Plane-wave PAW DFT on slabs in VASP 6.6.1, with no zero-point terms. A learned potential proposed the structures, r²SCAN+rVV10 converged them, and any other method is a single point on those. This sort of step missed our check against measurements. Against 4 measured apparent activation energies, of silanes with silica's OH and of water with Al–CH₃, with zero-point terms added, r²SCAN+rVV10 was off by 0.27 eV on average (31% of their mean size), and too low in 2. On the same structures the error was 0.26 eV (30%) in HSE06-D3(BJ), 0.28 eV (33%) in rev-vdW-DF2, 0.48 eV (56%) in RPBE. Of 5 differences over 0.3 eV between those cases, r²SCAN+rVV10 had the right sign in 3, and was off by 0.45 eV (55%) on average. One reference was measured in supercritical CO₂, and one is our slope through two measured rates. No barrier of a metal precursor, or on a nitride, was checked. As a rough test of energies, one molecule's ligand exchanges in r²SCAN+rVV10 released this share of a whole cycle's measured heat, which includes the film's condensation: 72% for Al₂O₃. These checks, and any counts of repeated searches, are from calculations in our DFT code, another code. On our DFT code's structures for 81 cases, VASP's barriers and energies differed from that code's by a mean 0.016 eV in r²SCAN+rVV10 (1.4% of their mean size), by 0.009 eV or less in HSE06-D3(BJ) and RPBE (under 1%), and by 0.031 eV in rev-vdW-DF2 (3%). In the 38 quickest of 64 cases that were repeated whole, r²SCAN+rVV10's values differed by a median 0.013 eV (1%). But three of those searches ended with another path or site, and had values up to fourfold, or 1.5 eV, apart. RPBE has no dispersion term, so can put a state that dispersion binds, as it does a large adsorbed molecule, far too high. The methods' agreement is therefore also counted without it. A value “on a cluster” is a hybrid's on the slab, corrected to the named method on a cluster that is cut from it, and so isn't independent of that hybrid's."}], "members": [{"member": "Cl", "r²SCAN+rVV10": -0.34, "HSE06-D3(BJ)": -0.37, "rev-vdW-DF2": -0.26, "RPBE": 0.33}, {"member": "NMe₂", "note": "Its own record lists a doubt.", "r²SCAN+rVV10": -1.49, "HSE06-D3(BJ)": -1.51, "rev-vdW-DF2": -1.34, "RPBE": -0.38}], "agreement": {"margin": 0.03, "all methods but RPBE": {"on_each_member's_sign": {"agree": 2, "disagree": 0}, "on_each_pair's_order": {"agree": 1, "disagree": 0}}, "all methods": {"on_each_member's_sign": {"agree": 1, "disagree": 1}, "on_each_pair's_order": {"agree": 1, "disagree": 0}}, "HSE06-D3(BJ) against r²SCAN+rVV10": {"on_each_member's_sign": {"agree": 2, "disagree": 0}, "on_each_pair's_order": {"agree": 1, "disagree": 0}, "mean_difference": -0.025, "mean_absolute_difference_as_percent_of_the_mean_size": 2.7, "mean_absolute_difference_in_changes_between_members_as_percent_of_their_mean_size": 0.9}, "rev-vdW-DF2 against r²SCAN+rVV10": {"on_each_member's_sign": {"agree": 2, "disagree": 0}, "on_each_pair's_order": {"agree": 1, "disagree": 0}, "mean_difference": 0.115, "mean_absolute_difference_as_percent_of_the_mean_size": 12.6, "mean_absolute_difference_in_changes_between_members_as_percent_of_their_mean_size": 6.1}, "RPBE against r²SCAN+rVV10": {"on_each_member's_sign": {"agree": 1, "disagree": 1}, "on_each_pair's_order": {"agree": 1, "disagree": 0}, "mean_difference": 0.89, "mean_absolute_difference_as_percent_of_the_mean_size": 97.3, "mean_absolute_difference_in_changes_between_members_as_percent_of_their_mean_size": 38.3}}}]}